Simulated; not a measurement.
{"formula": "Y6Ni2Ga", "space_group": "Immm", "property": "orbital make-up of the electronic states", "method": {"name": "r²SCAN, with Löwdin's projections of the states", "program": "our DFT code", "known_error": "In our tests on 61 crystals, our DFT code and VASP agreed within 0.05 eV on a centre and 1 point on a share nine times in ten, but another choice of orbitals often changes a share by 10 to 60% of itself, and typically moves a centre by 0.1 eV, or by 0.3 for an early metal's d and 0.7 for a metal's p."}, "notes": ["Our DFT code projects the states on free atoms' orbitals, made orthogonal by Löwdin's method, and our own script averages over energy, so counts and shares are approximate.", "A shell's centre is the mean energy of the middle 80% of its filled states, over all its element's atoms, and its marks are the means around their 10% and 90% points. Its count includes its share of the bonds, so a formally empty shell has one too.", "Energies are from the Fermi level, and states are counted down to −12 eV, or −17 for Y 4d, Ga 4s and Ga 4p. A shell may have gaps between its marks, so its centre is a mean and needn't be a level. Weight in a distant band can pull a mark far out, and the centre too.", "Densities of states are of both spins, and are converged to about 5%, except beside narrow peaks and in dips. Those at the Fermi level are averaged over about 0.1 eV, so beside a steep edge they take in its tail.", "The rest of the states lies in shells that aren't named, such as most elements' outer s, or in no orbital, as between the atoms. Most metals' empty p shells aren't projected on, so their neighbours' counts and shares take in part of that weight.", "The d shell of Y is wide enough to take in part of the neighbours' states, so its weight in the filled states and at the Fermi level can be too high."], "structure": {"cell": {"a": 9.356, "b": 9.656, "c": 9.891}, "sites": [["Y", "8l", 0, 0.3046, 0.2353], ["Y", "8m", 0.1922, 0, 0.1728], ["Y", "8n", 0.2824, 0.3207, 0], ["Ni", "4g", 0, 0.151, 0], ["Ni", "4i", 0, 0, 0.3818], ["Ga", "2b", 0, 0.5, 0.5], ["Ga", "2d", 0.5, 0, 0.5]], "relaxed_in": "r²SCAN", "starting_structure": "a calculated one from the Open Quantum Materials Database"}, "values": {"filled_shells": {"Y 4d": {"electrons_per_atom": 2.1, "centre_eV": -1.52, "lower_mark_eV": -3.4, "upper_mark_eV": -0.3}, "Ni 3d": {"electrons_per_atom": 8.9, "centre_eV": -2.09, "lower_mark_eV": -2.7, "upper_mark_eV": -1.3}, "Ga 4s": {"electrons_per_atom": 1.2, "centre_eV": -6.24, "lower_mark_eV": -6.8, "upper_mark_eV": -3.8}, "Ga 4p": {"electrons_per_atom": 2.6, "centre_eV": -1.73, "lower_mark_eV": -3.3, "upper_mark_eV": -0.6}}, "states_at_the_fermi_level_per_eV_per_atom": 0.87, "mean_states_per_eV_per_atom_in_ranges_from_the_fermi_level": {"−1.5 to 0 eV": 0.84, "−0.3 to 0 eV": 0.76, "0 to 0.3 eV": 0.83, "0 to 1.5 eV": 1.14}, "shares_at_the_fermi_level_percent": {"Y 4d": 69, "Ni 3d": 11, "Ga 4p": 4, "the rest": 16}, "states_at_the_fermi_level_per_eV_per_atom_of_its_element": {"Y 4d": 0.9, "Ni 3d": 0.42, "Ga 4s": 0.031, "Ga 4p": 0.28}}, "ground_state": {"method": "r²SCAN", "program": "our DFT code", "energy_above_hull_meV_per_atom": 8, "magnetic_order": "none"}, "notes_on_the_results": {"notes": ["Within 1.5 eV of the Fermi level the density of states, per eV and atom and averaged over about 0.1 eV, is highest (1.58) at +1.15 eV. Within 1.5 eV of the Fermi level it is lowest (0.59) at −1.30 eV."]}, "run_times": {"this_property": ["Our DFT code, r²SCAN single point with density of states (18 atoms, 6×6×6 k-mesh, 10×10×10 k-mesh for the density of states): 92 s on 16 vCPUs (AMD EPYC)."]}}